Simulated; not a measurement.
{"formula": "Y3InO6", "space_group": "Cmc2_1", "property": "lattice thermal conductivity", "of": {"temperature_K": 600}, "method": {"name": "the phonons' Boltzmann equation with three-phonon, four-phonon and isotope scattering, and wave-like tunnelling between branches, on forces from r²SCAN", "program": "The DFT code, phono3py 4.13 and FourPhonon 1.3, with our own scripts for the force constants", "known_error": "In our test of r²SCAN near 300 K on 7 crystals with such strongly damped phonons, it was typically a factor of 1.4 from the measured value, and mostly too low."}, "notes": ["The crystal is taken as perfectly ordered, and any mixing of its elements on one kind of site, as in a solid solution, would usually lower the conductivity, and greatly if their masses differ widely.", "The conductivity is a mean over directions, for the perfect lattice as it is at 0 K, whether or not that survives to this temperature.", "The force constants were fitted to the forces in 70 randomly displaced supercells, with Born charges found by perturbation theory with r²SCAN.", "The strongest bonds set the cubic forces' share, which says little of a loosely held atom.", "The carriers' medians are weighted by the heat that each mode carries, and that of the free path needn't be the product of the other two. These medians follow whichever modes still carry the heat, so more scattering can raise them.", "Branches are counted from the lowest at each wavevector.", "The phonons' mesh has 450 wavevectors, and a listed mode's share of the heat is that of all its equivalent wavevectors together. The modes nearest Γ also stand for the longer waves that the mesh misses, so their shares, and those of the lowest frequencies, depend on the mesh. The four-phonon rates are sampled at random, so the lifetime and share of a mode that is scattered mostly that way can be far off.", "Tunnelling between branches is in the conductivity, and is left out of the shares of the heat and of the medians.", "An element's sites are numbered in the order in which the structure lists them.", "Wavevectors q are in the reciprocal axes of the conventional cell.", "The remaining notes are on the crystal's structure and ground state.", "The gap in r²SCAN is typically 20 to 30% too narrow, by our tests."], "caution": "Some of these results are doubtful; see the notes after them.", "values": {"conductivity_W_per_m_K": 2.0, "conductivity_by_axis_W_per_m_K": {"a": 1.9, "b": 1.6, "c": 2.4}, "isotopically_pure_conductivity_W_per_m_K": 2.0, "conductivity_in_100_nm_grains_W_per_m_K": 1.8, "conductivity_by_axis_within_one_100_nm_grain_W_per_m_K": {"a": 1.8, "b": 1.5, "c": 2.1}, "frequency_below_which_heat_is_carried_in_100_nm_grains_cm-1": {"50%": 82, "90%": 284}, "percent_of_heat_by_the_lowest_three_branches_in_100_nm_grains": 46, "lattice_thermal_diffusivity_mm2_per_s": 0.69, "isochoric_heat_capacity_MJ_per_m3_K": 2.84, "heat_carriers": {"median_free_path_nm": 6.2, "median_speed_km_per_s": 2.5, "median_lifetime_ps": 2.3, "percent_of_heat_capacity_that_carries_half_the_heat": 1.1}, "frequency_below_which_heat_is_carried_cm-1": {"50%": 73, "90%": 263}, "percent_of_heat_by_frequency_cm-1": {"0 to 50": 31, "50 to 100": 34, "100 to 150": 16, "150 to 200": 7, "200 to 250": 3, "250 to 300": 2, "300 to 350": 2, "350 to 400": 2, "over 400": 5}, "percent_of_heat_by_branch": {"1": 17, "2": 21, "3": 13, "4": 8, "5": 10, "6": 3, "7 to 60": 29}, "modes_that_carry_the_most_heat": [{"branch": 2, "at": "q = (1/5, 1/5, 1/9)", "equivalent_wavevectors": 8, "frequency_cm-1": 43, "speed_km_per_s": 3.5, "lifetime_ps": 7.7, "percent_of_heat": 2.7}, {"branch": 2, "at": "q = (0, 0, 1/9)", "equivalent_wavevectors": 2, "frequency_cm-1": 19, "speed_km_per_s": 2.9, "lifetime_ps": 30, "percent_of_heat": 2.4}, {"branch": 4, "at": "q = (1/5, 0, 1/9)", "equivalent_wavevectors": 4, "frequency_cm-1": 63, "speed_km_per_s": 5.7, "lifetime_ps": 3.8, "percent_of_heat": 2.1}, {"branch": 3, "at": "q = (0, 0, 1/9)", "equivalent_wavevectors": 2, "frequency_cm-1": 49, "speed_km_per_s": 6.6, "lifetime_ps": 5.0, "percent_of_heat": 2.0}, {"branch": 2, "at": "q = (1/5, 0, 1/9)", "equivalent_wavevectors": 4, "frequency_cm-1": 39, "speed_km_per_s": 3.5, "lifetime_ps": 9.7, "percent_of_heat": 2.0}, {"branch": 2, "at": "q = (1/5, 0, 0)", "equivalent_wavevectors": 2, "frequency_cm-1": 22, "speed_km_per_s": 2.9, "lifetime_ps": 19, "percent_of_heat": 1.8}, {"branch": 1, "at": "q = (0, 0, 1/9)", "equivalent_wavevectors": 2, "frequency_cm-1": 17, "speed_km_per_s": 2.6, "lifetime_ps": 27, "percent_of_heat": 1.7}, {"branch": 1, "at": "q = (1/5, 1/5, 1/9)", "equivalent_wavevectors": 8, "frequency_cm-1": 35, "speed_km_per_s": 2.9, "lifetime_ps": 6.6, "percent_of_heat": 1.6}], "heat_capacity_weighted_anharmonic_linewidth_percent_of_frequency": 4.8, "cubic_forces_at_classical_thermal_displacements_percent_of_harmonic": 23, "four_phonon_percent_of_heat_carrying_phonons_scattering": 16, "tunnelling_percent_of_conductivity": 34}, "structure": {"cell": {"a": 8.9, "b": 11.124, "c": 5.56}, "sites": [["Y", "4a", 0, 0.1009, 0], ["Y", "8b", 0.1969, 0.3927, 0.0539], ["In", "4a", 0, 0.3209, 0.5692], ["O", "4a", 0, 0.2806, 0.2146], ["O", "4a", 0, 0.4756, 0.7862], ["O", "8b", 0.1608, 0.0187, 0.2756], ["O", "8b", 0.1637, 0.2349, 0.7743]], "relaxed_in": "r²SCAN", "starting_structure": "a calculated one from the Alexandria database"}, "ground_state": {"method": "r²SCAN", "program": "dft", "energy_above_hull_meV_per_atom": 57, "magnetic_order": "none"}, "notes_on_the_results": {"notes": ["The conductivity would be 19% higher without four-phonon scattering, and 1% lower in the relaxation-time approximation.", "Our own correction for the longest sound waves, which phono3py's mesh samples poorly, gives 7% of the conductivity.", "The grains' walls are taken to scatter every phonon. The conductivity in grains includes 0.67 W/(m K) of tunnelling, which was calculated again with the walls' scattering added to the modes' widths. The values by axis within one grain include tunnelling.", "Tunnelling isn't calculated again for the mean values without four-phonon scattering and with one isotope of each element, but is held at 0.67 W/(m K).", "By the fitted force constants, the lowest optical mode at Γ is 48 cm⁻¹, moving the atoms mostly along b, with 70% of its kinetic energy on In, 17% on O (13% on O2) and 12% on Y (12% on Y2); and the lowest mode of the waves that double the cell, at q = (1/2, 1/2, 0), is 45 cm⁻¹, with 61% of its kinetic energy on In, 23% on Y (18% on Y2) and 16% on O. A mode can be low because its atoms are heavy, so these shares needn't show which atom is held most loosely.", "At 600 K its phonons are strongly damped. Heat then also shifts their frequencies, which is left out, and can change the value by a third or more.", "A separate calculation of its harmonic spectrum, by frozen waves, found no imaginary mode at its own wavevectors.", "The remaining notes are on the crystal's structure and ground state.", "Another structure of this formula, one built by analogy in space group R-3, lies 49 meV per atom below the crystal."]}, "run_times": {"this_property": ["Drawing of randomly displaced supercells: 2 s on 4 vCPUs (AMD EPYC).", "r²SCAN single point, 68 runs: from 8 s (100 atoms, 2 k-points) to 27 s (100 atoms, 2×2×2 k-mesh) on 16 vCPUs (AMD EPYC), summing to 15 min.", "r²SCAN single point, 6 runs (60 atoms, 4 k-points): 15 to 23 s each on 4 vCPUs (AMD EPYC), summing to 2.0 min.", "r²SCAN DFPT permittivity and Born charges with their ground state (20 atoms, 36 k-points, further k-points of its own for the field's response): 20 s on 16 vCPUs (AMD EPYC).", "phono3py and FourPhonon, phonon Boltzmann transport with three-phonon scattering and randomly sampled four-phonon processes, after a fit of force constants to given forces (20 atoms, 450 three-phonon q-points): 7.5 min on 16 vCPUs (AMD EPYC).", "Together these used 6.1 vCPU-hours."]}}